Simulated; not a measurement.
{"formula": "CaPdCd", "space_group": "Pnma", "property": "orbital make-up of the electronic states", "method": {"name": "r²SCAN, with Löwdin's projections of the states", "program": "our DFT code", "known_error": "In our tests on 61 crystals, our DFT code and VASP agreed within 0.05 eV on a centre and 1 point on a share nine times in ten, but another choice of orbitals often changes a share by 10 to 60% of itself, and typically moves a centre by 0.1 eV, or by 0.3 for an early metal's d and 0.7 for a metal's p."}, "notes": ["Our DFT code projects the states on free atoms' orbitals, made orthogonal by Löwdin's method, and our own script averages over energy, so counts and shares are approximate.", "A shell's centre is the mean energy of the middle 80% of its filled states, over all its element's atoms, and its marks are the means around their 10% and 90% points. Its count includes its share of the bonds, so a formally empty shell has one too.", "In our tests against measurement (in arXiv:1505.05245 and arXiv:2007.11150), r²SCAN put the d states of Zn and Cd 1.6 to 3.2 eV too high.", "Energies are from the Fermi level, and states are counted down to −12 eV, or −17 for Cd 4d. A shell may have gaps between its marks, so its centre is a mean and needn't be a level. Weight in a distant band can pull a mark far out, and the centre too.", "Densities of states are of both spins, and are converged to about 5%, except beside narrow peaks and in dips. Those at the Fermi level are averaged over about 0.1 eV, so beside a steep edge they take in its tail.", "The empty d shell of Ca is projected on for the shares, and not for the counts.", "The d shell of Ca is wide enough to take in part of the neighbours' states, so its weight at the Fermi level can be too high."], "caution": "Some of these results are doubtful; see the notes after them.", "values": {"filled_shells": {"Pd 4d": {"electrons_per_atom": 9.7, "centre_eV": -2.86, "lower_mark_eV": -3.6, "upper_mark_eV": -2.3}, "Cd 4d": {"electrons_per_atom": 10.0, "centre_eV": -9.03, "lower_mark_eV": -9.2, "upper_mark_eV": -8.8}}, "states_at_the_fermi_level_per_eV_per_atom": 0.4, "mean_states_per_eV_per_atom_in_ranges_from_the_fermi_level": {"−1.5 to 0 eV": 0.34, "−0.3 to 0 eV": 0.38, "0 to 0.3 eV": 0.43, "0 to 1.5 eV": 0.47}, "shares_at_the_fermi_level_percent": {"Ca 3d": 29, "Pd 4d": 10, "Cd 4d": 1, "the rest": 61}, "states_at_the_fermi_level_per_eV_per_atom_of_its_element": {"Ca 3d": 0.35, "Pd 4d": 0.11, "Cd 4d": 0.007}}, "structure": {"cell": {"a": 7.307, "b": 4.294, "c": 8.534}, "sites": [["Ca", "4c", 0.0336, 0.25, 0.1792], ["Pd", "4c", 0.2624, 0.25, 0.8716], ["Cd", "4c", 0.1426, 0.25, 0.5631]], "relaxed_in": "r²SCAN", "starting_structure": "a calculated one from the Materials Project"}, "ground_state": {"method": "r²SCAN", "program": "our DFT code", "energy_above_hull_meV_per_atom": 0, "magnetic_order": "none"}, "notes_on_the_results": {"notes": ["Within 1.5 eV of the Fermi level the density of states, per eV and atom and averaged over about 0.1 eV, is highest (0.64) at the upper end of that range. Within 1.5 eV of the Fermi level it is lowest (0.27) at −0.40 eV.", "The rest of the states lies in shells that aren't named, such as most elements' outer s, or in no orbital, as between the atoms. At the Fermi level it is so large that the named shells are a poor description. Most metals' empty p shells aren't projected on, so their neighbours' counts and shares take in part of that weight."]}, "run_times": {"this_property": ["Our DFT code, r²SCAN single point with density of states, 2 runs (12 atoms, 160 k-points, 1,080-point k-mesh for the density of states): 34 to 38 s each on 16 vCPUs (AMD EPYC).", "Of these, the runs added for the analysis of the shells (methods run: r²SCAN) used 9.1 vCPU-minutes.", "Of these, the runs added for the analysis of the Fermi level (methods run: r²SCAN) used 10 vCPU-minutes.", "A calculation may also rest on runs that weren't added for it."]}}